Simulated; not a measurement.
{"fragment": "Mo(CO)", "formula": "MoCO", "covered_by": "O*, 9 in the cell, or 8.0 a nm²", "face": "Mo(110)", "about": "Part of a network of reactions for the thermal atomic layer deposition of Mo on itself. The slab was cut from the crystal at rev-vdW-DF2's lattice (a = 3.149 Å), and is 6.7 Å thick, with its lowest 50% of atoms held. In rev-vdW-DF2's tests of this slab with Cl, CO and an adatom, a finer k-mesh than the energies' moved an energy of adsorption by up to 0.03 eV (1.5%), a wider cell (where the site was the same) by 0.02 eV (0.8%), and more held layers by 0.02 eV (0.9%), where the percentages are of those energies' mean size. ", "method": "Plane-wave PAW DFT in our DFT code. rev-vdW-DF2 made the structures and vibrations, from starts that learned potentials proposed, and r²SCAN+rVV10, optB88-vdW and RPBE are single points on those structures. optB88-vdW is close kin to rev-vdW-DF2, so their agreement shows little. RPBE has no dispersion, so it binds large fragments too weakly, to the slab and to each other. A star marks what is adsorbed. Energies are electronic, with no zero-point energy unless they say so. PET-MAD ran with D3 dispersion. The slab is Mo64, with its lowest 32 atoms held, in a cell of 1.12 nm² by 22.5 Å, with a dipole correction. Its k-mesh is 2×2 shifted for structures and 3×3 for energies, which are extrapolated from a Gaussian smearing of 0.2 eV. Each energy had a search for lower electronic states. rev-vdW-DF2's also tested for a magnet, and the other methods have spin only where it found one. In a bond or a structure the slab's atoms are marked (s) and the layer's (l), and z is from the slab's highest atom under the layer alone. Atoms count as bonded within 1.22 times the sum of their covalent radii plus 0.1 Å, and hollows of different stacking aren't told apart. Wavenumbers are with the slab held still, so by the reduced mass the stretch of a bond to one of its atoms is too low, by up to about half where that atom is much the lighter. The layer is held still too, so the stretch of a heavy atom's bond to one of its light atoms can be several times too low. The layer's copies are spectators, and whatever the equation names is added to them. Every structure has that same count, which stay whole on the slab but are arranged anew, and its energy is taken against the layer alone, as its own search arranged it, which needn't be the lowest way. What is added can squeeze the spectators into the rest of a small cell, which can cost more than on a wide face at this coverage. Only a metal atom that is added, bare or in a complex, may bond to spectators, and not if one of its ligands is their like. Any other bond to one counts as another species, and so as another step. Whether such a layer would form, or last at a process's temperature, isn't tested here.", "the_layer_alone_in_rev-vdW-DF2": {"copies_by_their_bonds": {"O to 3 Mo": 9}}, "known_errors": ["Against 9 binding energies of H, O and small molecules on Ru, Rh and Ir, derived from measurements, the mean absolute error was 0.33 eV (29% of the mean size) in rev-vdW-DF2, 0.49 (43%) in r²SCAN+rVV10, 0.33 (29%) in optB88-vdW and 0.29 (25%) in RPBE. In rev-vdW-DF2, all of them were too strong. RPBE's error is mostly that of NH₃ and two alkanes, which it binds too weakly or not at all. In rev-vdW-DF2, 7 differences between them of over 0.2 eV (0.61 on average) were 25% off, and 100% had the right sign. So rev-vdW-DF2 missed our pass mark (0.2 eV and 25%, with differences under 50% off and 85% right in sign). Trends between faces are barely tested. No measured case had a halogen, a precursor or a large ligand, or was on Mo or a compound.", "In all 26 whole reactions that were checked against tabulated enthalpies (of metal halides, carbonyls and RuO₄), all four methods put the way from the gaseous precursor to the film too far uphill, by a mean 1.6 to 1.9 eV a molecule (47% to 57% of the mean size). Their spread doesn't show this error, and how it's shared among the steps is unknown.", "That check is of clean faces. Among spectators only two values were checked, water's binding among O on Ru and CO's barrier to burning among O on Rh (with 0.44 of a layer, against the measured 0.5), and the mean absolute error was 0.18 eV (20% of the mean size) in rev-vdW-DF2, 0.33 (37%) in r²SCAN+rVV10, 0.18 (21%) in optB88-vdW and 0.27 (30%) in RPBE. These are too few for a pass.", "A lower arrangement may exist. A fragment that is no step's reactant has seldom had such a start.", "Of 161 random states and tops on covered faces, a search twice as long from another seed found one lower by over 0.1 eV for 29 (18%), by 1.12 eV at most, and only a higher one for 25. It found one for 1 of the 2 that had none.", "In 14 random cases with no spin in the narrower cells, VASP's r²SCAN+rVV10 gave the saddles' heights over their two ends within 0.008 eV of this program's on average (1.0% of their mean size), and 0.04 eV at worst."], "search": "The learned potential PET-MAD relaxed 72 starts, and then 32 changes to the lowest. Another learned potential relaxed the lowest again. DFT relaxed 5 of the proposed structures.", "reaction": "Mo(solid) + CH4(g) + H2O(g) → Mo(CO)* + 3 H2(g)", "its_energy_eV": {"covered": {"rev-vdW-DF2": 2.46, "r²SCAN+rVV10": 2.68, "optB88-vdW": 2.44, "RPBE": 3.14, "range": "0.70 eV, 26% of their mean size (0.24 eV without RPBE)", "signs": "agree"}, "clean": {"rev-vdW-DF2": 1.69, "r²SCAN+rVV10": 1.91, "optB88-vdW": 1.59, "RPBE": 2.15}}, "rise_from_the_clean_face_eV": {"rev-vdW-DF2": 0.77, "r²SCAN+rVV10": 0.77, "optB88-vdW": 0.85, "RPBE": 1.0, "range": "0.23 eV, 27% of their mean size (0.08 eV without RPBE)", "signs": "agree"}, "in_rev-vdW-DF2": {"bonded": "Mo to 4 Mo; C to 3 Mo; O to 2 Mo; Mo to a spectator's O", "bonded_on_the_clean_face": "Mo to 4 Mo; C to 3 Mo; O to 1 Mo", "bonds_to_the_slab_Å": {"Mo1–Mo(s)": [2.45, 2.52, 2.83, 2.87], "C2–Mo(s)": [2.3, 2.37, 2.52], "O3–Mo(s)": [2.23, 2.44]}, "own_bonds_Å": {"Mo1–C2": 1.99, "C2–O3": 1.3}, "bader_charge_e": -0.48, "bader_charges_e": {"Mo1": 0.62, "C2": -0.01, "O3": -1.09}, "work_function_eV": {"the_layer_alone": 5.43, "with_it": 5.09}, "wavenumbers_cm-1": "137 148 169 198 267 378 407 472 1235", "to_the_nearest_spectators_Å": ["Mo1–O(l) 2.17", "O3–O(l) 2.81", "O3–O(l) 3.09"], "structure_Å": "Mo1 0.00 0.00 1.64; C2 0.50 -1.92 1.53; O3 1.08 -3.08 1.67; Mo(s) -0.94 -1.26 -0.24; Mo(s) -1.80 1.35 -0.14; Mo(s) 1.84 -1.16 -0.17; Mo(s) 0.97 1.32 -0.28; Mo(s) -0.08 -3.72 -0.13; Mo(s) 2.68 -3.85 -0.01; O(l) -0.29 2.10 1.16; O(l) 2.31 -5.53 1.08; O(l) -1.42 -4.77 1.02"}, "run_times": ["a search for a fragment's layers with the learned potential PET-MAD (89 atoms): 1,288 s on 16 vCPUs (AMD EPYC).", "anneals by molecular dynamics, and relaxations with a learned potential, and not DFT (73 atoms): 126 s on one shared H100.", "relaxations with a learned potential, and not DFT, 2 runs (73 to 76 atoms): 1 s each on one shared H100.", "rev-vdW-DF2 relaxation of a slab in our DFT code, 10 runs (73 to 76 atoms): 36 to 453 s each on 16 vCPUs (AMD EPYC, Intel Xeon).", "rev-vdW-DF2 single point on a slab in our DFT code, with a search for lower electronic states, 3 runs (73 to 76 atoms): 18 to 425 s each on 16 vCPUs (AMD EPYC, Intel Xeon).", "a search for a fragment's poses with the learned potential PET-MAD (67 atoms): 124 s on 16 vCPUs (AMD EPYC).", "a search for a fragment's poses among spectators with the learned potential PET-MAD (76 atoms): 219 s on 16 vCPUs (Intel Xeon).", "r²SCAN+rVV10 single point on a slab in our DFT code, with a search for lower electronic states, 2 runs (73 to 76 atoms): 95 to 195 s each on 16 vCPUs (AMD EPYC).", "optB88-vdW single point on a slab in our DFT code, with a search for lower electronic states, 2 runs (73 to 76 atoms): 36 to 114 s each on 16 vCPUs (AMD EPYC, Intel Xeon).", "RPBE single point on a slab in our DFT code, with a search for lower electronic states, 2 runs (73 to 76 atoms): 32 to 63 s each on 16 vCPUs (AMD EPYC).", "rev-vdW-DF2 force constants of an adsorbate by finite differences in our DFT code (76 atoms): 264 s on 16 vCPUs (AMD EPYC)."]}